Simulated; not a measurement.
{"formula": "TaPtSi", "space_group": "Pnma", "property": "orbital make-up of the electronic states", "method": {"name": "r²SCAN, with Löwdin's projections of the states", "program": "our DFT code", "known_error": "In our tests on 61 crystals, our DFT code and VASP agreed within 0.05 eV on a centre and 1 point on a share nine times in ten, but another choice of orbitals often changes a share by 10 to 60% of itself, and typically moves a centre by 0.1 eV, or by 0.3 for an early metal's d and 0.7 for a metal's p."}, "notes": ["Our DFT code projects the states on free atoms' orbitals, made orthogonal by Löwdin's method, and our own script averages over energy, so counts and shares are approximate.", "A shell's centre is the mean energy of the middle 80% of its filled states, over all its element's atoms, and its marks are the means around their 10% and 90% points. Its count includes its share of the bonds, so a formally empty shell has one too.", "Energies are from the Fermi level, and states are counted down to −12 eV, or −17 for Ta 5d and Si 3p. A shell may have gaps between its marks, so its centre is a mean and needn't be a level. Weight in a distant band can pull a mark far out, and the centre too.", "Densities of states are of both spins, and are converged to about 5%, except beside narrow peaks and in dips. Those at the Fermi level are averaged over about 0.1 eV, so beside a steep edge they take in its tail.", "The rest of the states lies in shells that aren't named, such as most elements' outer s, or in no orbital, as between the atoms. Most metals' empty p shells aren't projected on, so their neighbours' counts and shares take in part of that weight.", "These states are calculated without spin–orbit coupling, which would split Pt 5d and Ta 5d."], "values": {"filled_shells": {"Ta 5d": {"electrons_per_atom": 4.2, "centre_eV": -3.06, "lower_mark_eV": -7.5, "upper_mark_eV": -0.5}, "Pt 5d": {"electrons_per_atom": 8.9, "centre_eV": -5.12, "lower_mark_eV": -7.4, "upper_mark_eV": -2.4}, "Si 3p": {"electrons_per_atom": 3.0, "centre_eV": -5.13, "lower_mark_eV": -8.0, "upper_mark_eV": -1.8}}, "states_at_the_fermi_level_per_eV_per_atom": 0.48, "mean_states_per_eV_per_atom_in_ranges_from_the_fermi_level": {"−1.5 to 0 eV": 0.42, "−0.3 to 0 eV": 0.47, "0 to 0.3 eV": 0.48, "0 to 1.5 eV": 0.5}, "shares_at_the_fermi_level_percent": {"Ta 5d": 57, "Pt 5d": 24, "Si 3p": 12, "the rest": 6}, "states_at_the_fermi_level_per_eV_per_atom_of_its_element": {"Ta 5d": 0.82, "Pt 5d": 0.35, "Si 3p": 0.17}}, "structure": {"cell": {"a": 6.437, "b": 3.803, "c": 7.393}, "sites": [["Ta", "4c", 0.0256, 0.25, 0.1619], ["Pt", "4c", 0.1526, 0.25, 0.5687], ["Si", "4c", 0.2707, 0.25, 0.874]], "relaxed_in": "r²SCAN", "starting_structure": "a calculated one from the Materials Project"}, "ground_state": {"method": "r²SCAN", "program": "our DFT code", "energy_above_hull_meV_per_atom": 0, "magnetic_order": "none"}, "notes_on_the_results": {"notes": ["Within 1.5 eV of the Fermi level the density of states, per eV and atom and averaged over about 0.1 eV, is highest (0.92) at the upper end of that range. Within 1.5 eV of the Fermi level it is lowest (0.13) at −0.75 eV."]}, "run_times": {"this_property": ["Our DFT code, r²SCAN single point with density of states (12 atoms, 270 k-points, 1,530-point k-mesh for the density of states): 23 s on 16 vCPUs (AMD EPYC)."]}}